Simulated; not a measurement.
{"formula": "Sc3CuGa3Ge2", "space_group": "P-62m", "property": "orbital make-up of the electronic states", "method": {"name": "r²SCAN, with Löwdin's projections of the states", "program": "our DFT code", "known_error": "In our tests on 61 crystals, our DFT code and VASP agreed within 0.05 eV on a centre and 1 point on a share nine times in ten, but another choice of orbitals often changes a share by 10 to 60% of itself, and typically moves a centre by 0.1 eV, or by 0.3 for an early metal's d and 0.7 for a metal's p."}, "notes": ["Our DFT code projects the states on free atoms' orbitals, made orthogonal by Löwdin's method, and our own script averages over energy, so counts and shares are approximate.", "A shell's centre is the mean energy of the middle 80% of its filled states, over all its element's atoms, and its marks are the means around their 10% and 90% points. Its count includes its share of the bonds, so a formally empty shell has one too.", "Energies are from the Fermi level, and states are counted down to −12 eV, or −17 for Sc 3d, Ga 4s, Ga 4p, Ge 4s and Ge 4p. A shell may have gaps between its marks, so its centre is a mean and needn't be a level. Weight in a distant band can pull a mark far out, and the centre too.", "Densities of states are of both spins, and are converged to about 5%, except beside narrow peaks and in dips. Those at the Fermi level are averaged over about 0.1 eV, so beside a steep edge they take in its tail.", "The rest of the states lies in shells that aren't named, such as most elements' outer s, or in no orbital, as between the atoms. Most metals' empty p shells aren't projected on, so their neighbours' counts and shares take in part of that weight.", "The d shell of Sc is wide enough to take in part of the neighbours' states, so its weight in the filled states and at the Fermi level can be too high."], "values": {"filled_shells": {"Sc 3d": {"electrons_per_atom": 1.9, "centre_eV": -2.24, "lower_mark_eV": -6.7, "upper_mark_eV": -0.3}, "Cu 3d": {"electrons_per_atom": 9.7, "centre_eV": -4.01, "lower_mark_eV": -4.7, "upper_mark_eV": -3.1}, "Ga 4s": {"electrons_per_atom": 1.1, "centre_eV": -7.04, "lower_mark_eV": -10.6, "upper_mark_eV": -1.8}, "Ga 4p": {"electrons_per_atom": 2.4, "centre_eV": -3.99, "lower_mark_eV": -9.2, "upper_mark_eV": -1.1}, "Ge 4s": {"electrons_per_atom": 1.3, "centre_eV": -9.23, "lower_mark_eV": -11.1, "upper_mark_eV": -4.4}, "Ge 4p": {"electrons_per_atom": 3.1, "centre_eV": -3.4, "lower_mark_eV": -7.0, "upper_mark_eV": -1.4}}, "states_at_the_fermi_level_per_eV_per_atom": 0.39, "mean_states_per_eV_per_atom_in_ranges_from_the_fermi_level": {"−1.5 to 0 eV": 0.33, "−0.3 to 0 eV": 0.45, "0 to 0.3 eV": 0.39, "0 to 1.5 eV": 0.57}, "shares_at_the_fermi_level_percent": {"Sc 3d": 59, "Ga 4p": 15, "Ge 4p": 11, "Ga 4s": 5, "Cu 3d": 4, "Ge 4s": 1, "the rest": 5}, "states_at_the_fermi_level_per_eV_per_atom_of_its_element": {"Sc 3d": 0.69, "Cu 3d": 0.14, "Ga 4s": 0.057, "Ga 4p": 0.18, "Ge 4s": 0.018, "Ge 4p": 0.2}}, "structure": {"cell": {"a": 6.735, "c": 3.929}, "sites": [["Sc", "3f", 0.4005, 0, 0], ["Cu", "1a", 0, 0, 0], ["Ga", "3g", 0.7611, 0, 0.5], ["Ge", "2d", "1/3", "2/3", 0.5]], "relaxed_in": "r²SCAN", "starting_structure": "a calculated one from the Alexandria database"}, "ground_state": {"method": "r²SCAN", "program": "our DFT code", "energy_above_hull_meV_per_atom": 27, "magnetic_order": "none"}, "notes_on_the_results": {"notes": ["Within 1.5 eV of the Fermi level the density of states, per eV and atom and averaged over about 0.1 eV, is highest (1.03) at +1.00 eV. Within 1.5 eV of the Fermi level it is lowest (0.17) at −1.00 eV."]}, "run_times": {"this_property": ["Our DFT code, r²SCAN single point with density of states (9 atoms, 324 k-points, 2,057-point k-mesh for the density of states): 80 s on 4 vCPUs (AMD EPYC)."]}}